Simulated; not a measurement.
{"material": "amorphous SiO₂/largely crystalline HfO₂ with an oxide layer of 75% V and 25% Zr", "family": "dipole layers between amorphous silica and largely crystalline hafnia", "design": {"dopant": "Zr", "codopant": "V", "share": 75}, "added_cations_1e14_per_cm2": {"V": 5.44, "Zr": 1.81}, "method": "Learned potentials made this structure. NEP89 quenched the two films, and PET-MAD relaxed them, and then, with every mass set to 25 u, melted the middle of the stack at 5000 K, held it at 3200 K for 4.5 ps, cooled it to 1400 K in 9 ps and then to 100 K, and relaxed it. r²SCAN at 500 eV (PAW, Γ point, dipole correction) then relaxed it for up to 12 steps, towards 0.12 eV/Å. Atoms tagged 0 stayed where the potentials put them, and those tagged 2 moved as one body. The undoped stacks' and crystalline oxides' values were calculated beforehand in the DFT code, with the same PAW files. A threshold shift is the vacuum step of a blank, which is the same stack with a layer of HfO₂, less this stack's.", "check_against_measurements": "This method missed its check: for six elements, differences between mean shifts were 0.32 V off, where 0.25 was allowed and predicting no change gives 0.44. That supports a large change's direction, and not its size. The other quantities are unchecked. No measured shift was compared for V. No measured shift was compared for Zr.", "limits": "There is no silicon channel, gate metal or fixed charge, and the layer was put at the interface by hand. The potentials have no explicit long-range electrostatics. PET-MAD's energies favour large dipoles more than r²SCAN's do, so it probably exaggerates differences between layers. The slab's free faces can set its gap. The melt's height is fixed by an assumed volume for each oxide, which the added thickness mostly repeats.", "note": "This is one small glass. Its step scatters from glass to glass by 0.6 to 1.2 V, depending on the layer, so only the mean of many is a prediction. A state's shares are as the DFT code divides it among the atoms, and another division would give other shares.", "zero_of_the_shifts": "The blank only adds HfO₂ to HfO₂, which should shift nothing, yet its vacuum step lies 0.26 ± 0.05 V from that of the stack with no layer, for an unknown cause. So the zero of these shifts is unsure by about that much, and those from the blank were mostly more negative than the measured ones. This layer's mean shift is negative from the blank and positive from the stack with no layer, so the calculation doesn't show which way it moves a threshold.", "threshold_shift_of_all_cells_V": {"mean": -0.141, "standard_error": 0.065, "cells": 125, "mean_from_the_stack_with_no_layer": 0.126}, "r2SCAN": {"vacuum_step_hafnia_less_silica_eV": -1.679, "slab_gap_eV": 2.153, "highest_filled_state_shares": {"O": 0.94, "Si": 0.0, "Hf": 0.05, "Zr": 0.0, "V": 0.0}, "lowest_empty_state_shares": {"O": 0.25, "Si": 0.0, "Hf": 0.03, "Zr": 0.0, "V": 0.72}, "threshold_shift_V": -0.002, "largest_force_left_eV_per_angstrom": 0.356, "dopants": {"V": {"effective_coordination_number": 3.94, "oxygen_bond_angstrom": 1.731, "share_of_its_oxygens_on_Si": 0.12, "share_of_its_oxygens_on_Hf": 0.64}, "Zr": {"effective_coordination_number": 5.5, "oxygen_bond_angstrom": 2.091, "share_of_its_oxygens_on_Si": 0.25, "share_of_its_oxygens_on_Hf": 0.33}}, "Si_O_Si_bridges": 43, "oxygens_on_one_Si": 10, "O_O_bonds": 0}, "structure_from_the_learned_potentials": {"cell_angstrom": [10.5, 10.5, 30.0], "elements": "O O Si O O Si O Si Si O O O Si O O O O O O O O O O Si O O O O O Si Si O Si Si O O O O Si O O O O Si Si O Si Si Si O O Si Si O Si O O O Si O O O Si O Si O O Si O O O Si O O Hf O O O Hf O Hf O O O O O O Hf O O Hf O O O O O Hf O Hf O Hf O Hf O Hf Hf O Hf Hf Hf O Hf O O Hf O O Hf O Hf O Hf O O O O O O O O Hf Hf O Hf O O O O Hf O Hf O O O O Zr O O O V O Zr O O O O O O V O O O V O O V O O O V V", "tags": "101110010000011110111100011001100101111000100010100000101101001000011010121221211211122112111121122211222212222121212122112212211112111222211212111111111111111111111111111", "positions_angstrom": [[6.311, 6.769, 10.951], [4.267, 9.809, 8.806], [2.124, 1.062, 11.706], [10.177, 5.986, 12.534], [0.52, 1.325, 11.43], [1.011, 0.326, 6.759], [6.202, 9.382, 6.886], [7.205, 1.427, 12.714], [4.406, 6.244, 7.228], [1.91, 1.123, 5.657], [3.037, 5.492, 7.618], [6.726, 3.792, 5.198], [10.164, 8.204, 6.646], [1.128, 6.463, 9.996], [8.843, 1.135, 12.835], [2.472, 10.18, 12.504], [8.942, 3.245, 11.411], [7.624, 4.59, 7.616], [2.228, 8.944, 10.272], [6.823, 8.212, 14.308], [2.658, 2.296, 12.602], [2.804, 0.98, 10.236], [8.337, 10.475, 7.876], [10.288, 6.881, 9.188], [7.386, 8.302, 8.925], [2.06, 4.086, 9.402], [7.709, 8.846, 11.576], [5.408, 3.419, 7.48], [9.9, 5.67, 8.182], [2.768, 8.724, 11.803], [6.806, 5.995, 17.8], [10.489, 1.35, 7.464], [3.357, 1.663, 6.184], [2.224, 5.345, 10.443], [8.288, 2.269, 6.544], [1.887, 4.687, 11.874], [3.712, 6.004, 10.557], [4.547, 6.04, 13.054], [7.58, 7.707, 10.432], [9.252, 4.658, 5.694], [2.946, 2.609, 7.465], [0.332, 9.541, 6.033], [6.695, 0.12, 13.525], [2.288, 4.052, 7.793], [7.985, 3.82, 6.226], [8.599, 2.178, 9.18], [7.764, 2.794, 10.385], [4.647, 9.438, 7.265], [2.774, 10.136, 9.323], [0.233, 6.815, 6.011], [1.908, 10.267, 7.983], [6.268, 4.406, 8.469], [8.918, 1.454, 7.783], [4.84, 5.424, 5.862], [1.783, 3.601, 13.048], [10.433, 8.205, 8.26], [2.105, 7.488, 12.623], [6.67, 3.892, 9.934], [7.622, 9.087, 7.54], [9.024, 6.957, 10.228], [4.16, 0.255, 6.412], [5.475, 5.844, 8.436], [9.931, 2.224, 12.217], [4.175, 7.852, 7.018], [10.364, 5.351, 6.649], [8.543, 8.26, 6.487], [1.026, 4.237, 6.792], [4.789, 6.734, 11.6], [4.337, 8.319, 11.719], [4.233, 2.712, 5.268], [6.867, 1.678, 11.172], [5.255, 3.833, 5.883], [7.746, 1.966, 18.766], [6.664, 0.793, 24.742], [6.804, 6.191, 20.691], [6.667, 4.293, 24.752], [1.413, 0.791, 24.742], [9.934, 0.932, 17.409], [2.708, 9.534, 24.373], [9.899, 10.15, 15.013], [1.59, 9.677, 20.715], [9.434, 2.541, 22.983], [1.3, 7.053, 14.883], [0.559, 7.751, 21.072], [5.024, 1.971, 16.006], [9.106, 7.793, 24.794], [6.712, 6.04, 22.79], [4.105, 4.296, 19.493], [3.232, 5.389, 16.379], [6.709, 9.543, 22.785], [9.414, 0.806, 19.453], [10.332, 2.714, 19.326], [5.401, 2.75, 19.118], [8.215, 7.795, 21.037], [6.713, 2.549, 22.788], [10.316, 5.927, 19.481], [1.929, 3.861, 16.603], [1.461, 6.037, 22.79], [2.711, 2.537, 24.376], [6.665, 7.794, 24.743], [6.969, 9.525, 20.714], [0.535, 4.353, 21.215], [7.96, 9.54, 24.368], [4.181, 9.536, 22.983], [0.047, 0.791, 23.268], [7.961, 2.539, 24.372], [0.29, 9.607, 19.268], [7.961, 6.04, 24.375], [2.71, 6.035, 24.378], [0.046, 7.79, 23.269], [3.854, 7.787, 24.8], [0.122, 8.304, 15.897], [3.859, 4.285, 24.802], [8.309, 9.577, 19.148], [5.295, 7.787, 23.272], [0.302, 0.843, 21.118], [4.183, 6.037, 22.989], [9.302, 4.324, 18.544], [1.412, 7.787, 24.745], [0.05, 4.29, 23.273], [5.602, 4.397, 21.143], [6.888, 2.672, 20.609], [9.105, 0.787, 24.793], [9.432, 9.541, 22.977], [5.371, 0.662, 21.121], [3.853, 0.782, 24.796], [1.463, 2.547, 22.789], [7.799, 6.702, 18.895], [3.115, 3.7, 21.019], [3.319, 9.092, 19.826], [3.18, 6.249, 14.562], [5.3, 4.289, 23.276], [2.506, 5.975, 19.94], [1.562, 2.624, 20.549], [6.63, 2.527, 13.757], [4.186, 2.54, 22.989], [1.459, 9.538, 22.786], [9.109, 4.288, 24.796], [5.295, 0.787, 23.27], [2.746, 0.904, 20.574], [9.498, 7.935, 19.389], [1.416, 4.29, 24.75], [5.651, 7.812, 21.106], [9.433, 6.04, 22.986], [6.332, 7.094, 16.725], [6.05, 1.244, 17.807], [9.375, 7.689, 14.408], [9.788, 7.637, 17.44], [5.58, 5.696, 18.876], [0.282, 7.301, 13.136], [1.39, 9.798, 16.57], [8.487, 9.228, 13.344], [7.648, 4.691, 17.369], [8.012, 0.877, 20.993], [0.24, 3.098, 13.288], [5.841, 10.042, 16.074], [8.038, 4.299, 20.304], [5.866, 10.076, 19.028], [1.097, 5.971, 20.752], [1.402, 2.01, 15.805], [7.468, 1.45, 16.139], [3.935, 0.788, 18.237], [0.433, 0.628, 16.125], [10.226, 8.72, 12.334], [2.284, 4.289, 14.407], [4.172, 0.072, 19.704], [2.546, 3.376, 18.511], [0.167, 4.454, 17.089], [4.22, 7.918, 15.166], [6.242, 1.323, 15.066], [5.801, 8.355, 15.593]]}, "structure_after_r2SCAN": {"cell_angstrom": [10.5, 10.5, 30.0], "elements": "O O Si O O Si O Si Si O O O Si O O O O O O O O O O Si O O O O O Si Si O Si Si O O O O Si O O O O Si Si O Si Si Si O O Si Si O Si O O O Si O O O Si O Si O O Si O O O Si O O Hf O O O Hf O Hf O O O O O O Hf O O Hf O O O O O Hf O Hf O Hf O Hf O Hf Hf O Hf Hf Hf O Hf O O Hf O O Hf O Hf O Hf O O O O O O O O Hf Hf O Hf O O O O Hf O Hf O O O O Zr O O O V O Zr O O O O O O V O O O V O O V O O O V V", "tags": "101110010000011110111100011001100101111000100010100000101101001000011010121221211211122112111121122211222212222121212122112212211112111222211212111111111111111111111111111", "positions_angstrom": [[6.338, 6.761, 10.921], [4.267, 9.809, 8.806], [2.266, 1.211, 11.725], [10.262, 6.278, 12.954], [0.654, 1.414, 11.48], [1.011, 0.326, 6.759], [6.202, 9.382, 6.886], [7.353, 1.62, 12.889], [4.406, 6.244, 7.228], [1.91, 1.123, 5.657], [3.037, 5.492, 7.618], [6.726, 3.792, 5.198], [10.164, 8.204, 6.646], [1.147, 6.513, 9.975], [8.983, 1.226, 12.882], [2.674, 10.332, 12.512], [9.085, 3.301, 11.381], [7.624, 4.59, 7.616], [2.235, 9.06, 10.321], [7.004, 8.278, 14.23], [2.744, 2.473, 12.634], [2.883, 1.074, 10.221], [8.337, 10.475, 7.876], [10.288, 6.881, 9.188], [7.386, 8.302, 8.925], [2.063, 4.106, 9.407], [7.73, 8.862, 11.517], [5.408, 3.419, 7.48], [9.9, 5.67, 8.182], [2.872, 8.861, 11.809], [7.046, 6.727, 18.046], [10.489, 1.35, 7.464], [3.357, 1.663, 6.184], [2.224, 5.386, 10.426], [8.288, 2.269, 6.544], [1.836, 4.799, 11.872], [3.716, 6.038, 10.536], [4.592, 6.126, 13.009], [7.598, 7.688, 10.408], [9.252, 4.658, 5.694], [2.946, 2.609, 7.465], [0.332, 9.541, 6.033], [6.846, 0.273, 13.608], [2.288, 4.052, 7.793], [7.985, 3.82, 6.226], [8.599, 2.178, 9.18], [7.843, 2.853, 10.415], [4.647, 9.438, 7.265], [2.791, 10.211, 9.326], [0.233, 6.815, 6.011], [1.908, 10.267, 7.983], [6.268, 4.406, 8.469], [8.918, 1.454, 7.783], [4.84, 5.424, 5.862], [1.841, 3.772, 13.107], [10.433, 8.205, 8.26], [2.195, 7.672, 12.693], [6.719, 3.915, 9.93], [7.622, 9.087, 7.54], [9.043, 6.94, 10.25], [4.16, 0.255, 6.412], [5.475, 5.844, 8.436], [10.063, 2.316, 12.249], [4.175, 7.852, 7.018], [10.364, 5.351, 6.649], [8.543, 8.26, 6.487], [1.026, 4.237, 6.792], [4.812, 6.776, 11.541], [4.407, 8.376, 11.637], [4.233, 2.712, 5.268], [6.949, 1.862, 11.359], [5.255, 3.833, 5.883], [8.16, 2.907, 18.969], [6.958, 1.606, 25.007], [7.094, 7.026, 20.934], [6.961, 5.105, 25.017], [1.706, 1.604, 25.008], [10.379, 1.646, 17.698], [3.002, 10.346, 24.639], [10.529, 10.827, 15.292], [1.896, 10.455, 20.978], [9.728, 3.353, 23.248], [1.498, 7.514, 15.022], [0.865, 8.525, 21.322], [5.378, 2.324, 16.228], [9.399, 8.605, 25.06], [7.006, 6.852, 23.056], [4.384, 5.08, 19.786], [3.488, 5.76, 16.33], [7.003, 10.355, 23.05], [9.755, 1.583, 19.684], [10.673, 3.485, 19.646], [5.758, 3.584, 19.416], [8.522, 8.58, 21.25], [7.007, 3.362, 23.054], [10.58, 6.69, 19.668], [2.194, 4.353, 16.852], [1.754, 6.85, 23.056], [3.005, 3.349, 24.641], [6.958, 8.606, 25.009], [7.274, 10.34, 20.96], [0.839, 5.172, 21.479], [8.254, 10.352, 24.634], [4.474, 10.348, 23.248], [0.34, 1.603, 23.534], [8.255, 3.351, 24.638], [0.591, 10.355, 19.55], [8.255, 6.852, 24.641], [3.003, 6.847, 24.643], [0.34, 8.602, 23.535], [4.148, 8.599, 25.066], [0.486, 8.912, 16.055], [4.153, 5.098, 25.068], [8.611, 10.386, 19.396], [5.589, 8.6, 23.538], [0.605, 1.612, 21.385], [4.477, 6.85, 23.255], [9.593, 4.994, 18.763], [1.706, 8.599, 25.011], [0.343, 5.103, 23.538], [5.915, 5.213, 21.417], [7.246, 3.548, 20.88], [9.399, 1.6, 25.059], [9.726, 10.354, 23.242], [5.631, 1.406, 21.379], [4.147, 1.594, 25.061], [1.757, 3.359, 23.054], [7.966, 7.61, 19.068], [3.426, 4.494, 21.315], [3.627, 9.904, 20.066], [3.244, 6.474, 14.483], [5.594, 5.102, 23.542], [2.775, 6.75, 20.192], [1.874, 3.408, 20.847], [6.93, 2.65, 14.048], [4.479, 3.352, 23.254], [1.753, 10.35, 23.052], [9.402, 5.1, 25.061], [5.588, 1.6, 23.536], [3.043, 1.698, 20.83], [9.759, 8.722, 19.544], [1.71, 5.102, 25.016], [5.947, 8.644, 21.359], [9.727, 6.852, 23.252], [6.458, 7.576, 16.816], [6.391, 2.125, 18.094], [9.628, 8.368, 14.606], [10.058, 8.393, 17.61], [5.839, 6.468, 19.149], [0.402, 7.662, 13.345], [1.787, 10.243, 16.98], [8.496, 9.392, 13.21], [7.918, 5.432, 17.674], [8.288, 1.71, 21.202], [0.327, 3.19, 13.356], [5.869, 10.23, 15.867], [8.366, 5.17, 20.578], [6.214, 10.973, 19.246], [1.338, 6.774, 20.961], [1.997, 2.476, 16.134], [7.692, 1.473, 16.484], [4.256, 1.654, 18.506], [0.954, 1.154, 16.502], [10.3, 8.913, 12.316], [2.295, 4.582, 14.421], [4.471, 0.892, 19.963], [2.857, 4.134, 18.794], [0.439, 5.031, 17.307], [4.376, 8.114, 15.005], [6.482, 1.406, 15.356], [5.923, 8.553, 15.464]]}, "run_times": ["melt and quench of 2 cells with the learned potential PET-MAD, 64 runs (171 atoms): 2,370 to 6,006 s each on 4 vCPUs (AMD EPYC, Intel Xeon).", "r²SCAN relaxation, 128 runs (171 atoms): 114 to 1,258 s each on 16 vCPUs (AMD EPYC, Intel Xeon).", "HSE06 single point, 3 runs (171 atoms): 1,173 to 1,382 s each on 16 vCPUs (Intel Xeon)."]}